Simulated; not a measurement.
{"formula": "SrLaRh2O6", "space_group": "Pmn2_1", "property": "magnetic moments under pressure", "method": {"name": "r²SCAN, from cells of slightly less and more volume with the shape and atoms relaxed, at 0 K", "program": "dft", "known_error": "In our tests of r²SCAN on three strongly magnetic metals, the net moment's fall with pressure was within 12% of the measured one in two of them, but three times too small in YFe₂, and in 29 crystals whose d ln m/d ln V was 1 or more, another meta-GGA found no magnetic order in half, and typically differed by a factor of two in the rest."}, "notes": ["The remaining notes are on the crystal's structure and ground state.", "Without a U, r²SCAN can turn an insulating oxide or halide with moments into a metal.", "r²SCAN can give a metal moments that are too large, or that the real one lacks, and can choose the wrong order."], "caution": "Some of these results are doubtful; see the notes after them.", "values": {"log_moment_slope_with_log_volume": 0.15, "hydrostatic_bulk_modulus_GPa": 184}, "structure": {"cell": {"a": 7.862, "b": 5.659, "c": 5.537}, "sites": [["Sr", "2a", 0, 0.2052, 0], ["La", "2a", 0, 0.7019, 0.4791], ["Rh", "4b", 0.2499, 0.2481, 0.4907], ["O", "2a", 0, 0.2779, 0.5689], ["O", "2a", 0, 0.7691, 0.9036], ["O", "4b", 0.2064, 0.9539, 0.2884], ["O", "4b", 0.2078, 0.4597, 0.1987]], "relaxed_in": "r²SCAN", "starting_structure": "a guess, made by putting other elements into another crystal's structure, and relaxing or resizing it with learned potentials"}, "ground_state": {"method": "r²SCAN", "program": "dft", "energy_above_hull_meV_per_atom": 2, "magnetic_order": "ferromagnetic"}, "notes_on_the_results": {"notes": ["With 2% less and more volume (steps of 0.02 in ln V), and the shape and atoms relaxed, in the same magnetic order, the pressure changes by +3.85 and −3.52 GPa, which is a bulk modulus of 184 GPa. Each 1% of volume changes a by 0.28%, b by 0.44% and c by 0.27%.", "The integral of the spin density's size, which is 0.11 μB per atom, changes by −0.30% when squeezed and by +0.32% when stretched, so d ln m/d ln V is 0.15. The net moment doesn't change.", "Its elastic constants didn't settle whether the structure is mechanically stable, and these results are for it with its symmetry kept."]}, "run_times": {"this_property": ["r²SCAN relaxation in a fixed cell, 8 runs (20 atoms, 350 k-points, spin-polarised): from 41 s (2 steps) to 2.4 min (4 steps) on 16 vCPUs, summing to 12 min."]}}